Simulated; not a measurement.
{"formula": "BaSiF", "space_group": "R-3m", "property": "effective masses", "method": {"name": "r²SCAN without spin–orbit coupling or phonons, as the bare bands' conductivity masses, averaged over each edge's carriers at 300 K", "program": "The DFT code and BoltzTraP2 26.3.1"}, "notes": ["A carrier's mass is the harmonic mean over directions.", "The distance to the next band is the least at one k-point, among the states within 0.1 eV of the edge.", "Coordinates of k are in the reciprocal axes of the conventional cell."], "caution": "Some of these results are doubtful; see the notes after them.", "structure": {"cell": {"a": 4.173, "c": 27.485}, "sites": [["Ba", "6c", 0, 0, 0.0986], ["Si", "6c", 0, 0, 0.3482], ["F", "6c", 0, 0, 0.197]], "relaxed_in": "r²SCAN", "starting_structure": "a calculated one from the Alexandria database"}, "values": {"electron_mass_mₑ": 0.35, "electron_masses_by_direction_mₑ": {"in the ab plane": 0.24, "along c": 2.0}, "electron_density_of_states_mass_mₑ": 1.2, "effective_density_of_conduction_states_at_300_K_per_cm3": 3.5e+19, "conduction_bottom_at": "zone-boundary point k = (0, 0.5, 1)", "distance_to_the_next_conduction_band_eV": 1.51, "hole_mass_mₑ": 1.8, "hole_masses_by_direction_mₑ": {"in the ab plane": 2.3, "along c": 1.3}, "hole_density_of_states_mass_mₑ": 2.2, "effective_density_of_valence_states_at_300_K_per_cm3": 8.4e+19, "valence_top_at": "zone-boundary point k = (0, 0, 1.5)", "distance_to_the_next_valence_band_eV": 1.48}, "ground_state": {"method": "r²SCAN", "program": "dft", "energy_above_hull_meV_per_atom": 78, "magnetic_order": "none"}, "notes_on_the_results": {"notes": ["The gap of these bands, 0.13 eV, is well under HSE06's with spin–orbit coupling, 0.39, so a light band's mass is probably too light.", "The remaining notes are on the crystal's structure and ground state.", "In r²SCAN, a gap as narrow as this crystal's is often half the real one, or less."], "on_the_method": {"known_error": "These bands' gap is far from HSE06's, which our tests don't cover, and a light band's mass can then be off by a factor of two or more."}}, "run_times": {"this_property": ["r²SCAN single point with band energies, 4 runs (6 atoms, 200 k-points): from 14 s (bands at 50 k-points) to 19 s (bands at 255 k-points) on 4 vCPUs (Intel Xeon), summing to 66 s.", "r²SCAN single point with band energies, 2 runs (6 atoms, 200 k-points, bands at 320 k-points): 8 to 10 s each on 16 vCPUs (Intel Xeon).", "BoltzTraP2, band interpolation and Boltzmann transport (6 atoms, 2 bands, 749 irreducible k-points): 37 s on 4 vCPUs (AMD EPYC).", "Together these used 12 vCPU-minutes."]}}